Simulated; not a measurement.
{"formula": "C16H14O6Zn", "space_group": "P2_1", "property": "Bader charges", "method": {"name": "r²SCAN+rVV10, with Bader's analysis of the density", "program": "our DFT code", "known_error": "In our tests on over 100 crystals, our DFT code's and VASP's mean charges of an element differed by 0.01 e in the median, and by about 0.3 e at most, in perchlorates, where our DFT code's match a calculation with all the electrons."}, "notes": ["Sites are numbered by element in the order of the structure's list, and are given only where an element's atoms differ by 0.05 e or more.", "A Bader charge is not an oxidation state: in a salt it's usually smaller, and in an alloy it also counts how the atoms share the space.", "Our own script averages the atoms' charges, and gives any maximum of the density on a bond between two like atoms of a non-metal or metalloid to those atoms.", "The remaining notes are on the crystal's structure and ground state.", "The gap in r²SCAN+rVV10 is typically 20 to 30% too narrow, by our tests."], "structure": {"cell": {"a": 5.438, "b": 7.785, "c": 15.788, "beta": 97.69}, "sites": [["Zn", "2a", 0.0051, -0.007, 0.074], ["H", "2a", 0.0303, 0.3519, 0.5915], ["H", "2a", 0.1311, 0.8387, 0.5276], ["H", "2a", 0.2198, 0.6695, 0.2507], ["H", "2a", 0.2183, 0.1991, 0.9318], ["H", "2a", 0.1666, 0.1518, 0.3469], ["H", "2a", 0.2413, 0.7537, 0.8087], ["H", "2a", 0.2547, 0.3473, 0.7356], ["H", "2a", 0.3407, 0.8379, 0.6731], ["H", "2a", 0.3898, 0.3412, 0.8936], ["H", "2a", 0.3394, 0.2888, 0.0978], ["H", "2a", 0.4323, 0.6727, 0.3969], ["H", "2a", 0.3468, 0.3835, 0.2003], ["H", "2a", 0.3846, 0.1558, 0.492], ["H", "2a", 0.373, 0.514, 0.1094], ["C", "2a", 0.0497, 0.9126, 0.5749], ["C", "2a", 0.0727, 0.0044, 0.7211], ["C", "2a", 0.1706, 0.9108, 0.6581], ["C", "2a", 0.1446, 0.5988, 0.3005], ["C", "2a", 0.1708, 0.5048, 0.4484], ["C", "2a", 0.2014, 0.8557, 0.9318], ["C", "2a", 0.2063, 0.4182, 0.6032], ["C", "2a", 0.2635, 0.5984, 0.3835], ["C", "2a", 0.2978, 0.8688, 0.8457], ["C", "2a", 0.3027, 0.5036, 0.5364], ["C", "2a", 0.2934, 0.9892, 0.2105], ["C", "2a", 0.3324, 0.4153, 0.6855], ["C", "2a", 0.3429, 0.0865, 0.3612], ["C", "2a", 0.4395, 0.9986, 0.2959], ["C", "2a", 0.4223, 0.3904, 0.1399], ["C", "2a", 0.4685, 0.0881, 0.4433], ["O", "2a", 0.0871, 0.0683, 0.197], ["O", "2a", 0.1596, 0.9965, 0.9679], ["O", "2a", 0.1749, 0.7126, 0.9654], ["O", "2a", 0.1803, 0.0172, 0.8036], ["O", "2a", 0.2584, 0.3222, 0.9302], ["O", "2a", 0.3641, 0.9013, 0.1506]], "relaxed_in": "r²SCAN+rVV10", "starting_structure": "a measured one from the Crystallography Open Database"}, "values": {"mean_charges_e": {"Zn": 1.4, "H": 0.15, "C": 0.25, "O": -1.25}, "charges_of_unlike_sites_e": {"H1": 0.06, "H2": 0.06, "H3": 0.08, "H4": 0.66, "H5": 0.1, "H6": 0.09, "H7": 0.08, "H8": 0.07, "H9": 0.66, "H10": 0.03, "H11": 0.06, "H12": 0.04, "H13": 0.05, "H14": 0.05, "C1": -0.04, "C2": 0.52, "C3": -0.03, "C4": -0.02, "C5": -0.01, "C6": 1.73, "C7": -0.04, "C8": -0.05, "C9": 0.48, "C10": -0.03, "C11": 1.64, "C12": -0.03, "C13": -0.04, "C14": -0.03, "C15": -0.03, "C16": -0.04, "O1": -1.25, "O2": -1.25, "O3": -1.28, "O4": -1.16, "O5": -1.27, "O6": -1.28}, "mean_basin_volumes_Å3": {"Zn": 10.4, "H": 5.3, "C": 9.4, "O": 15.9}}, "ground_state": {"method": "r²SCAN+rVV10", "program": "our DFT code", "energy_above_hull_meV_per_atom": 160, "magnetic_order": "none"}, "notes_on_the_results": {"notes": ["The remaining notes are on the crystal's structure and ground state.", "Its volume ends 6% smaller than in the measured structure from which it began. The calculation leaves out thermal and zero-point expansion."]}, "run_times": {"this_property": ["Our DFT code, r²SCAN+rVV10 single point with Bader charges (74 atoms, 72 k-points): 72 s on 16 vCPUs (AMD EPYC)."]}}